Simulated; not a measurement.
{"formula": "Rb3GdV2O8", "space_group": "P-3m1", "property": "effective masses", "method": {"name": "r²SCAN without spin–orbit coupling or phonons, as the bare bands' conductivity masses, averaged over each edge's carriers at 300 K", "program": "The DFT code and BoltzTraP2 26.3.1", "known_error": "We have no test on magnets or on bands as narrow as its holes', whose masses depend strongly on the functional, and whose real carriers often hop as small polarons."}, "notes": ["A carrier's mass is the harmonic mean over directions.", "The distance to the next band is the least at one k-point, among the states within 0.1 eV of the edge.", "A density-of-states mass is that of one band with both spins which would hold as many carriers.", "Spin–orbit coupling on its heavy atoms can change the masses markedly.", "The moments are held in their order, which a real crystal may have lost at 300 K. Another order, even of nearly the same energy, can halve or double a heavy mass.", "The remaining notes are on the crystal's structure and ground state.", "In a wide-gap oxide of Ti, V, Nb, Ta, Mo or W, the gap in r²SCAN is typically 0 to 15% below the measured edge of absorption, by our tests.", "r²SCAN can choose the wrong magnetic order, or give one to a crystal that really has none."], "caution": "The crystal's structure or ground state is in some doubt; see the notes after the results.", "values": {"electron_mass_mₑ": 1.5, "electron_masses_by_direction_mₑ": {"in the ab plane": 1.2, "along c": 3.1}, "electron_density_of_states_mass_mₑ": 1.5, "effective_density_of_conduction_states_at_300_K_per_cm3": 4.7e+19, "conduction_bottom_at": "Γ", "distance_to_the_next_conduction_band_of_its_spin_eV": 0.0, "distance_to_the_conduction_bottom_of_the_other_spin_eV": 0.12, "hole_mass_mₑ": 5.4, "hole_masses_by_direction_mₑ": {"in the ab plane": 6.1, "along c": 4.3}, "hole_density_of_states_mass_mₑ": 13, "effective_density_of_valence_states_at_300_K_per_cm3": 1.2e+21, "valence_top_at": "M", "distance_to_the_next_valence_band_of_its_spin_eV": 0.0, "distance_to_the_valence_top_of_the_other_spin_eV": 0.0}, "structure": {"cell": {"a": 6.038, "c": 7.866}, "sites": [["Rb", "1a", 0, 0, 0], ["Rb", "2d", "1/3", "2/3", 0.303], ["Gd", "1b", 0, 0, 0.5], ["V", "2d", "1/3", "2/3", 0.7473], ["O", "2d", "1/3", "2/3", 0.9568], ["O", "6i", 0.1771, 0.8229, 0.6721]], "relaxed_in": "r²SCAN", "starting_structure": "a calculated one, made by putting other elements into a structure from the Materials Project or the Crystallography Open Database and relaxing it with the learned potential PET-OMat"}, "ground_state": {"method": "r²SCAN", "program": "dft", "energy_above_hull_meV_per_atom": 0, "magnetic_order": "ferromagnetic", "kind_of_order_is_decided_in_this_method": false}, "notes_on_the_results": {"notes": ["Two bands of one spin meet at the conduction bottom, to within 5 meV.", "The remaining notes are on the crystal's structure and ground state.", "The magnetic order is undecided, since the lowest states are too close to rank with confidence.", "The gap depends on the order: in r²SCAN and on the same k-points, another state, with opposed spins and no net moment, has a gap that is 0.05 eV wider."]}, "run_times": {"this_property": ["r²SCAN single point with band energies, 5 runs (14 atoms, 144 k-points, spin-polarised): from 12 s (bands at 38 k-points) to 31 s (bands at 320 k-points) on 16 vCPUs (Intel Xeon), summing to 1.9 min.", "r²SCAN single point with band energies (14 atoms, 144 k-points, bands at 1 k-point, spin-polarised): 23 s on 4 vCPUs (Intel Xeon).", "BoltzTraP2, band interpolation and Boltzmann transport (14 atoms, 18 bands, 487 irreducible k-points): 8 s on 4 vCPUs (Intel Xeon).", "Together these used 33 vCPU-minutes."]}}